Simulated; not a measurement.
{"formula": "MoOF4", "space_group": "P2_1/c", "property": "band gap", "method": {"name": "HSE06, without phonons or spin–orbit coupling, but for the values that name the coupling", "program": "dft"}, "notes": ["HSE06's band edges were sought on its k-mesh, at points where the ground state's bands lie at or near their edges, and where its own levels pointed to a narrower gap. So a place that symmetry doesn't fix is usually taken from those bands, and is only rough.", "Coordinates of k are in the reciprocal axes of the conventional cell."], "values": {"band_gap_eV": 5.57, "gap_type": "indirect, but nearly direct", "valence_top_at": "Γ", "conduction_bottom_at": "zone-boundary point k = (0, 0.5, 0.5)", "least_direct_gap_eV": 5.59, "least_direct_gap_at": "near k = (0.24, 0, −0.33)", "band_gap_with_spin_orbit_eV": 5.56}, "structure": {"cell": {"a": 5.364, "b": 16.391, "c": 7.669, "beta": 92.29}, "sites": [["Mo", "4e", 0.2334, 0.1087, 0.0928], ["Mo", "4e", 0.241, 0.6429, 0.0108], ["O", "4e", 0.0624, 0.6399, 0.8307], ["O", "4e", 0.3853, 0.0717, 0.9277], ["F", "4e", 0.0124, 0.1613, 0.3202], ["F", "4e", 0.0889, 0.582, 0.4723], ["F", "4e", 0.1926, 0.2158, 0.0279], ["F", "4e", 0.2305, 0.5375, 0.0917], ["F", "4e", 0.2496, 0.0241, 0.2503], ["F", "4e", 0.3007, 0.753, 0.0377], ["F", "4e", 0.4505, 0.1271, 0.5757], ["F", "4e", 0.5099, 0.1506, 0.2349]], "relaxed_in": "r²SCAN+rVV10", "starting_structure": "a measured one from the Crystallography Open Database"}, "ground_state": {"method": "r²SCAN+rVV10", "program": "dft", "energy_above_hull_meV_per_atom": 0, "band_gap_eV": 4.23, "magnetic_order": "none"}, "notes_on_the_results": {"notes": ["The gap with spin–orbit coupling is HSE06's, less the 0.01 eV that the coupling takes from the gap in r²SCAN on this structure.", "The remaining notes are on the crystal's structure and ground state.", "Its volume ends 8% smaller than in the measured structure from which it began. The calculation leaves out thermal and zero-point expansion."], "on_the_method": {"known_error": "In our tests on 35 oxides of early transition metals to which it gave over 4 eV, HSE06's gap was always wider than the measured one, mostly an edge of absorption, by 1.0 eV on average."}}, "run_times": {"this_property": ["HSE06 single point with band energies (48 atoms, 8 k-points, bands at 8 k-points): 71 s on 32 vCPUs (AMD EPYC).", "r²SCAN single point, 2 runs (48 atoms): 10 s (18 k-points) and 27 s (64 k-points) on 16 vCPUs (AMD EPYC).", "r²SCAN single point with band energies, 2 runs (48 atoms, 18 k-points): 34 s (bands at 53 k-points) and 45 s (bands at 45 k-points) on 16 vCPUs (AMD EPYC).", "r²SCAN+SOC single point with band energies (48 atoms, 18 k-points, with a search for the band edges over many further k-points): 55 s on 16 vCPUs (AMD EPYC).", "Together these used 83 vCPU-minutes.", "Of these, the runs added for a study of the band edges with spin–orbit coupling (methods run: r²SCAN, r²SCAN+SOC) used 46 vCPU-minutes.", "A calculation may also rest on runs that weren't added for it."]}}